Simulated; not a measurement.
{"film": "amorphous In–Ga–Zn oxide (In:Ga:Zn = 2:1:3)", "defect": "two H in an oxygen vacancy", "method": "Plane-wave PAW DFT in VASP 6.6.1, with the potentials In_d, Ga_d_GW, Zn, O and H, at 450 eV, in a periodic amorphous cell of about 72 metal atoms, made self-consistent at the one k-point (¼, ¼, ¼). Each run begins with a rough one in PBEsol, which in a charged cell gives a BRMIX warning, as it starts from neutral atoms. Every run is a single point at a structure that r²SCAN relaxed in our DFT code, in a cell that a learned potential had quenched. A defect's structure is a minimum from a search about one site. It needn't be the lowest there, nor its charge the stable one. The cell has one defect for about 100 O, and a uniform background cancels any charge. Its O are matched to the perfect film's by the least movement, which also names any vacant site, and a distance from the defect is from the nearest of that site and its H. r²SCAN and LAK are meta-GGAs, and HSE06 is a screened hybrid. A quadrupole coupling, as NMR sees it, is C_Q = eQV_zz/h, where V_zz is the largest principal value in size of the electric field gradient at the nucleus, with the atoms at rest and no spin. η is that tensor's asymmetry, from 0 to 1, and near 1 the sign of C_Q means little. Q is 2.85783 for ²H, −25.58 for ¹⁷O, 772 for ¹¹⁵In, 107 for ⁷¹Ga and 122 for ⁶⁷Zn, in mb (Pyykkö, Mol. Phys. 116, 1328, 2018), the last good to 8%. The cores are frozen, so their polarisation is left out. The atoms described are any H, any hydroxyl's O, the nearest metal to any H on metal and, where electrons are trapped, the nearby metal or pair of metals whose spheres gain most s electrons in r²SCAN. Beside an H, those must also match the metals that hold the electrons in our DFT code. If that leaves no O or no metal, the most changed one is added, which is that within 4 Å whose 1s level the defect moves most, up or down. In, Ga and Zn count as bonded to O within 2.65, 2.35 and 2.5 Å, and to H within 2.45, 2.2 and 2.25, and H to O within 1.3.", "film's_making": "The film is modelled by 7 cubic, periodic and stoichiometric cells of 162 atoms, with no surface and no hydrogen of their own. A learned potential cooled each from a melt, at 10 K/ps from 1,900 to 700 K, at no pressure. 3 more of this film's cells were dropped for beginning to crystallise. r²SCAN relaxed the cells to zero pressure, though a cube keeps a shear stress of about 1 GPa, and aged them: it put a vacancy (neutral, and +2) or a proton at each O, or a hydride beside each metal atom, relaxed, undid that and relaxed again, and kept any form that was over 0.04 eV lower with no O–O or metal–metal bond. A wider search can still find lower ones. A sputtered or ALD film isn't made so, and its structure may differ.", "known_errors": "Against PySCF's r²SCAN with all electrons in 11 small molecules, the gradients at In, Ga and Zn were on average 10 to 12% too small with the usual potentials, and 2 to 4% with semicore ones, which free the next s and p shells. With either they were about 4% too small at O, and 3% too large at H. In four cells of amorphous InGaZnO₄, semicore potentials raised In's by 10%, Ga's by 9% and Zn's by 4%. No value here is corrected for that. In five defects' cells with the usual potentials, a cutoff of 600 eV or four k-points moved an element's in r²SCAN by under 1% on average. No larger cell was tried, and no second code has repeated a film.", "lab_check": "Against seven measured couplings of Zn, Ga and O in crystalline oxides and hydroxides, r²SCAN's median miss was 20%, which misses our bar of 15%, LAK's 20% and HSE06's 18%. r²SCAN's were 20 to 26% too small at three Ga, 43% at the one Zn, and up to 17% too large at three O. With semicore potentials, which we tried afterwards, its median miss was 18%. We found none at In or H, or in a film.", "series": "Quadrupole couplings: pairs of H in oxygen vacancies in amorphous In–Ga–Zn oxide (In:Ga:Zn = 2:1:3)", "cell": {"name": "cell 6, site 119", "atoms_with_no_defect": "In24 Ga12 Zn36 O90", "side_Å": 12.56, "film's_density_g/cm³": 6.06}, "charge": "+2", "hydrogen_is": "one H on metal and a hydroxyl", "metals_about_the_vacant_site_in_the_perfect_film": "In3Zn", "atoms_within_4_Å_of_the_defect_or_described_below,_by_their_numbers_in_this_cell,_xyz_in_Å": "the vacant site: -0.13 0.41 -0.07; H 161: 0.00 0.00 0.00; H 162: -1.88 2.73 -0.68; O 140: -1.96 2.03 -1.45; O 119: -1.60 3.78 0.32; In 10: 0.13 -1.23 -1.27; Zn 40: 1.69 1.32 0.96; O 92: 0.07 1.41 2.00; In 20: -1.21 -0.31 2.00; In 11: 0.00 2.24 -2.12; Zn 66: -2.88 0.48 -0.45; O 80: 0.15 -1.97 1.70; Zn 63: -1.71 2.72 1.92; Zn 69: -4.07 2.52 -2.08; Zn 36: -3.33 4.73 0.16; O 79: 0.92 0.44 -2.52; O 122: -2.16 -1.17 -1.16; O 139: -2.74 1.06 1.41; O 141: 1.35 2.82 -0.48; Zn 58: 0.25 4.31 0.42; O 156: -3.91 4.47 -1.76; Zn 41: -2.29 4.73 -2.86; O 150: -4.59 1.30 -0.67; O 93: 3.00 -0.14 0.69; O 130: -0.29 4.14 -2.99; O 136: 1.94 -2.38 -0.70; In 17: 2.23 -2.03 1.52; Zn 38: -4.69 1.86 1.33; O 105: -4.73 3.92 1.22; Zn 50: -2.54 -2.63 0.21; Zn 52: 3.42 -1.08 -1.01; O 100: -2.62 -1.92 1.96; O 152: 0.08 -2.42 -2.97; O 85: -4.01 1.56 -3.80; O 108: -0.78 1.69 -4.35; O 102: -1.15 -3.79 -0.50", "nuclei": [{"nucleus": "²H of atom 161", "is": "an H on metal", "neighbours_(and_how_many_O_each_metal_has)": "In at 1.78 Å (4 O), In at 2.36 Å (5 O); nearest O at 2.45 and 2.60 Å", "C_Q_MHz": {"r²SCAN": 0.049, "LAK": 0.051, "HSE06": 0.049}, "η": {"r²SCAN": 0.2, "LAK": 0.2, "HSE06": 0.22}}, {"nucleus": "²H of atom 162", "is": "a hydroxyl's H", "neighbours_(and_how_many_O_each_metal_has)": "nearest O at 1.039 and 1.48 Å; its O has Zn at 2.06 Å (4 O), In at 2.08 Å (5 O), Zn at 2.26 Å (5 O)", "C_Q_MHz": {"r²SCAN": 0.12, "LAK": 0.114, "HSE06": 0.119}, "η": {"r²SCAN": 0.13, "LAK": 0.14, "HSE06": 0.14}}, {"nucleus": "¹⁷O of atom 140", "is": "a hydroxyl's O", "neighbours_(and_how_many_O_each_metal_has)": "Zn at 2.06 Å (4 O), In at 2.08 Å (5 O), Zn at 2.26 Å (5 O); H at 1.039 Å", "from_the_defect_Å": 1.04, "in_the_perfect_film": "Zn at 2.04 Å (4 O), Ga at 2.06 Å (5 O), In at 2.08 Å (6 O), Zn at 2.13 Å (5 O)", "moved_from_there_Å": 0.94, "in_the_perfect_film_in_r²SCAN": {"C_Q_MHz": 2.78, "η": 0.78}, "C_Q_MHz": {"r²SCAN": 3.62, "LAK": 3.63, "HSE06": 3.76}, "η": {"r²SCAN": 0.31, "LAK": 0.52, "HSE06": 0.26}}, {"nucleus": "¹¹⁵In of atom 10", "is": "the nearest metal to an H on metal", "neighbours": "O at 2.07, 2.22, 2.24 and 2.29 Å; H at 1.78 Å; nearest metal In at 3.29 Å", "from_the_defect_Å": 1.78, "in_the_perfect_film": "O at 2.05, 2.08, 2.21, 2.23 and 2.26 Å; nearest metal Zn at 3.29 Å", "moved_from_there_Å": 0.16, "in_the_perfect_film_in_r²SCAN": {"C_Q_MHz": -370, "η": 0.29}, "C_Q_MHz": {"r²SCAN": -447, "LAK": -446, "HSE06": -469}, "η": {"r²SCAN": 0.42, "LAK": 0.41, "HSE06": 0.41}}], "other_atoms_within_4_Å": {"columns": "the atom (and its neighbours), its distance from the defect in Å, C_Q in MHz in the perfect film in r²SCAN, the same here in r²SCAN, LAK and HSE06, and η here in r²SCAN", "rows": ["O 119 (Zn3, was InZn3) 1.48 2.56 3.04 2.84 3.12 0.95", "Zn 40 (4 O, was 5 O) 2.28 -14.5 -19.8 -20.2 -20.7 0.21", "O 92 (InZn3) 2.31 1.20 1.99 1.81 2.14 0.48", "In 20 (5 O and 1 H, was 6 O) 2.36 -107 157 157 167 0.77", "In 11 (5 O, was 6 O) 2.41 -206 -242 -239 -256 0.75", "Zn 66 (4 O) 2.48 19.8 17.5 17.9 18.4 0.89", "O 80 (In2Ga) 2.60 4.48 4.39 4.08 4.61 0.37", "Zn 63 (4 O) 2.61 -21.3 29.9 30.4 -30.8 0.98", "Zn 69 (5 O) 2.61 9.8 13.3 13.7 13.8 0.65", "Zn 36 (4 O) 2.61 -12.5 -10.3 -10.4 -10.6 0.09", "O 79 (In2Zn2) 2.67 1.20 -2.30 -2.15 -2.48 0.66", "O 122 (InGaZn2) 2.71 2.06 2.31 2.21 2.38 0.64", "O 139 (InZn3) 2.81 2.82 3.04 2.84 3.19 0.92", "O 141 (InGaZn2) 2.86 -2.48 -1.85 -1.77 -1.95 0.41", "Zn 58 (4 O) 2.87 25.3 22.6 23.1 -23.0 0.96", "O 156 (GaZn3) 2.88 -3.16 2.73 2.66 2.79 0.94", "Zn 41 (4 O) 2.99 23.7 27.6 28.2 27.9 0.48", "O 150 (InZn3) 3.07 -2.35 2.15 1.94 2.31 0.88", "O 93 (In2Zn2) 3.08 -1.86 -2.27 -2.16 -2.34 0.15", "O 130 (InGaZn2) 3.13 2.14 2.51 2.35 2.67 0.19", "O 136 (In3Zn) 3.15 2.61 2.46 2.28 2.66 0.48", "In 17 (6 O) 3.38 -247 -232 -230 -244 0.42", "Zn 38 (5 O) 3.57 17.3 -14.6 -15.0 -14.9 0.98", "O 105 (In2Zn2) 3.63 -2.84 -2.44 -2.33 -2.58 0.81", "Zn 50 (4 O) 3.67 -19.3 -19.5 -19.8 -20.2 0.99", "Zn 52 (4 O) 3.72 43.9 43.3 44.1 43.5 0.07", "O 100 (In2Zn2) 3.79 3.32 3.35 3.11 3.53 0.27", "O 152 (In4) 3.83 -2.37 -2.54 -2.40 -2.69 0.11", "O 85 (InGaZn2) 3.96 1.69 1.05 0.98 1.07 0.85", "O 108 (InGa2Zn, was Ga2Zn) 3.96 5.14 2.88 2.61 3.04 0.73", "O 102 (InGaZn) 3.99 4.12 3.97 3.69 4.19 0.14"]}, "run_times": ["r²SCAN ground state, with core levels and field gradients, in VASP, 2 runs (162 to 163 atoms): 602 to 612 s each on 16 vCPUs (AMD EPYC, Intel Xeon).", "LAK ground state, with core levels and field gradients, in VASP (163 atoms): 731 s on 16 vCPUs (AMD EPYC).", "HSE06 ground state, with core levels and field gradients, in VASP (163 atoms): 3,465 s on 16 vCPUs (AMD EPYC)."]}